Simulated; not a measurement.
{"series": "on hydroxylated β-Ga₂O₃(010), with 5.8 terminal OH and 5.8 bridging OH per nm²: ZnL₂ binds at O–H and loses L as HL", "what_changes": "the ligand L", "about": "These values are gathered from the members' own records, and the series may have further members that aren't given here. A pair of members is compared in the methods that have both. The methods disagree on it if two put it in opposite orders, each by more than any stated margin, and it's otherwise too close to tell if one is within that margin. Signs are counted likewise. A percentage is null where the mean size is within the margin. Agreement between methods doesn't show that they're right.", "quantities": [{"quantity": "the adsorption energy, in eV", "methods_and_checks": ["Plane-wave PAW DFT on slabs in the DFT code, with no zero-point terms. A learned potential proposed the structures, r²SCAN+rVV10 converged them, and any other method is a single point on those. This sort of step missed our check against measurements. Against 4 measured apparent activation energies, of silanes with silica's OH and of water with Al–CH₃, with zero-point terms added, r²SCAN+rVV10 was off by 0.27 eV on average (31% of their mean size), and too low in 2. On the same structures the error was 0.26 eV (30%) in HSE06-D3(BJ), 0.28 eV (33%) in rev-vdW-DF2, 0.48 eV (56%) in RPBE. Of 5 differences over 0.3 eV between those cases, r²SCAN+rVV10 had the right sign in 3, and was off by 0.45 eV (55%) on average. One reference was measured in supercritical CO₂, and one is our slope through two measured rates. No barrier of a metal precursor, or on a nitride, was checked. As a rough test of energies, one molecule's ligand exchanges in r²SCAN+rVV10 released this share of a whole cycle's measured heat, which includes the film's condensation: 72% for Al₂O₃. RPBE has no dispersion term, so can put a state that dispersion binds, as it does a large adsorbed molecule, far too high. The methods' agreement is therefore also counted without it."], "members": [{"member": "Cl", "note": "Its own record lists a doubt. Its path starts with one bond already parted, for which no saddle was located.", "r²SCAN+rVV10": -2.01, "HSE06-D3(BJ)": -1.96, "rev-vdW-DF2": -1.55, "RPBE": -0.55, "ωB97M-V": -1.92}, {"member": "Me", "r²SCAN+rVV10": -0.8, "HSE06-D3(BJ)": -0.74, "rev-vdW-DF2": -0.54, "RPBE": 0.26, "ωB97M-V": -0.75}], "agreement": {"margin": 0.03, "all methods but RPBE": {"on_each_member's_sign": {"agree": 2, "disagree": 0}, "on_each_pair's_order": {"agree": 1, "disagree": 0}}, "all methods": {"on_each_member's_sign": {"agree": 1, "disagree": 1}, "on_each_pair's_order": {"agree": 1, "disagree": 0}}, "HSE06-D3(BJ) against r²SCAN+rVV10": {"on_each_member's_sign": {"agree": 2, "disagree": 0}, "on_each_pair's_order": {"agree": 1, "disagree": 0}, "mean_difference": 0.055, "mean_absolute_difference_as_percent_of_the_mean_size": 3.9, "mean_absolute_difference_in_changes_between_members_as_percent_of_their_mean_size": 0.8}, "rev-vdW-DF2 against r²SCAN+rVV10": {"on_each_member's_sign": {"agree": 2, "disagree": 0}, "on_each_pair's_order": {"agree": 1, "disagree": 0}, "mean_difference": 0.36, "mean_absolute_difference_as_percent_of_the_mean_size": 25.6, "mean_absolute_difference_in_changes_between_members_as_percent_of_their_mean_size": 16.5}, "ωB97M-V against r²SCAN+rVV10": {"on_each_member's_sign": {"agree": 2, "disagree": 0}, "on_each_pair's_order": {"agree": 1, "disagree": 0}, "mean_difference": 0.07, "mean_absolute_difference_as_percent_of_the_mean_size": 5.0, "mean_absolute_difference_in_changes_between_members_as_percent_of_their_mean_size": 3.3}, "RPBE against r²SCAN+rVV10": {"on_each_member's_sign": {"agree": 1, "disagree": 1}, "on_each_pair's_order": {"agree": 1, "disagree": 0}, "mean_difference": 1.26, "mean_absolute_difference_as_percent_of_the_mean_size": 89.7, "mean_absolute_difference_in_changes_between_members_as_percent_of_their_mean_size": 33.1}}}, {"quantity": "the reaction energy, in eV", "methods_and_checks": ["Plane-wave PAW DFT on slabs in the DFT code, with no zero-point terms. A learned potential proposed the structures, r²SCAN+rVV10 converged them, and any other method is a single point on those. This sort of step missed our check against measurements. Against 4 measured apparent activation energies, of silanes with silica's OH and of water with Al–CH₃, with zero-point terms added, r²SCAN+rVV10 was off by 0.27 eV on average (31% of their mean size), and too low in 2. On the same structures the error was 0.26 eV (30%) in HSE06-D3(BJ), 0.28 eV (33%) in rev-vdW-DF2, 0.48 eV (56%) in RPBE. Of 5 differences over 0.3 eV between those cases, r²SCAN+rVV10 had the right sign in 3, and was off by 0.45 eV (55%) on average. One reference was measured in supercritical CO₂, and one is our slope through two measured rates. No barrier of a metal precursor, or on a nitride, was checked. As a rough test of energies, one molecule's ligand exchanges in r²SCAN+rVV10 released this share of a whole cycle's measured heat, which includes the film's condensation: 72% for Al₂O₃. RPBE has no dispersion term, so can put a state that dispersion binds, as it does a large adsorbed molecule, far too high. The methods' agreement is therefore also counted without it."], "members": [{"member": "Cl", "note": "Its own record lists a doubt.", "r²SCAN+rVV10": -0.98, "HSE06-D3(BJ)": -0.95, "rev-vdW-DF2": -0.69, "RPBE": -0.12, "ωB97M-V": -0.97}, {"member": "Me", "r²SCAN+rVV10": -2.0, "HSE06-D3(BJ)": -1.95, "rev-vdW-DF2": -1.68, "RPBE": -1.32, "ωB97M-V": -1.99}], "agreement": {"margin": 0.03, "all methods but RPBE": {"on_each_member's_sign": {"agree": 2, "disagree": 0}, "on_each_pair's_order": {"agree": 1, "disagree": 0}}, "all methods": {"on_each_member's_sign": {"agree": 2, "disagree": 0}, "on_each_pair's_order": {"agree": 1, "disagree": 0}}, "HSE06-D3(BJ) against r²SCAN+rVV10": {"on_each_member's_sign": {"agree": 2, "disagree": 0}, "on_each_pair's_order": {"agree": 1, "disagree": 0}, "mean_difference": 0.04, "mean_absolute_difference_as_percent_of_the_mean_size": 2.7, "mean_absolute_difference_in_changes_between_members_as_percent_of_their_mean_size": 2.0}, "rev-vdW-DF2 against r²SCAN+rVV10": {"on_each_member's_sign": {"agree": 2, "disagree": 0}, "on_each_pair's_order": {"agree": 1, "disagree": 0}, "mean_difference": 0.305, "mean_absolute_difference_as_percent_of_the_mean_size": 20.5, "mean_absolute_difference_in_changes_between_members_as_percent_of_their_mean_size": 2.9}, "ωB97M-V against r²SCAN+rVV10": {"on_each_member's_sign": {"agree": 2, "disagree": 0}, "on_each_pair's_order": {"agree": 1, "disagree": 0}, "mean_difference": 0.01, "mean_absolute_difference_as_percent_of_the_mean_size": 0.7, "mean_absolute_difference_in_changes_between_members_as_percent_of_their_mean_size": 0.0}, "RPBE against r²SCAN+rVV10": {"on_each_member's_sign": {"agree": 2, "disagree": 0}, "on_each_pair's_order": {"agree": 1, "disagree": 0}, "mean_difference": 0.77, "mean_absolute_difference_as_percent_of_the_mean_size": 51.7, "mean_absolute_difference_in_changes_between_members_as_percent_of_their_mean_size": 17.6}}}]}